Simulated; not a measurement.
{"formula": "ScSi", "space_group": "Pnma", "property": "relaxed structure and formation energy", "method": {"name": "r²SCAN", "program": "dft", "known_error": "On alloys and other crystals with few anions or none in our tests, it missed measured formation enthalpies by 0.05 eV per atom and volumes by 1.5% on average. Its competing phases and elements may have used one too. Put on one zero, their energies agreed within 0.13 meV per atom in nine of ten, but about one magnetic run in fifty ended in another state."}, "notes": ["A learned potential took the relaxation's first steps, and DFT finished it. No distortion of lower symmetry was looked for, except any that an order of spins or orbitals brings, so the crystal may be unstable against one.", "The hull is built from a list of measured and predicted phases of these elements, in the same method. Most of those were relaxed by a learned potential and then loosely by DFT, which in a few left the potential's cell as it was.", "In our tests the cohesive energies of 22 transition metals missed by 0.4 eV per atom on average, and a compound carries its elements' errors in proportion.", "The states at the Fermi level are averaged over about 0.1 eV.", "The formation energy is relative to hcp Sc (ferromagnetic in r²SCAN, unlike the real metal; the moments lower it by about 40 meV per atom) and diamond Si."], "structure": {"cell": {"a": 7.393, "b": 3.662, "c": 5.336}, "sites": [["Sc", "4c", 0.1803, 0.25, 0.1178], ["Si", "4c", 0.0396, 0.25, 0.6368]], "relaxed_in": "r²SCAN", "before_relaxation": {"source": "a calculated one from the Alexandria database", "space_group": "Pnma", "cell": {"a": 7.381, "b": 3.67, "c": 5.338}, "sites": [["Sc", "4c", 0.1805, 0.25, 0.1181], ["Si", "4c", 0.0394, 0.25, 0.638]]}}, "values": {"formation_energy_eV_per_atom": -0.864, "energy_above_hull_meV_per_atom": 6, "cohesive_energy_eV_per_atom": 5.21, "band_gap_eV": 0.0, "states_at_fermi_level_per_eV_per_atom": 0.45, "unenhanced_sommerfeld_coefficient_mJ_per_K2_per_mol_of_atoms": 1.06, "density_g_per_cm3": 3.36, "volume_Å3_per_atom": 18.06, "magnetic_order": "none", "dimensions_of_bonding": 3, "is_polar": false, "nearest_neighbours_Å": {"Si–Si": 2.41, "Sc–Si": 2.77}, "neighbours": {"Sc": "7 Si at 2.77 to 2.98 Å and 8 Sc (4 at 3.40, 2 at 3.47 and 2 at 3.66 Å)", "Si": "2 Si at 2.41 Å (99° apart) and 7 Sc at 2.77 to 2.98 Å"}, "lowest_mixture_of_other_formulas": [{"formula": "Sc11Si10", "space_group": "I4/mmm", "share_of_atoms": 0.656, "formation_energy_eV_per_atom": -0.807, "structure_is_by_analogy": true}, {"formula": "Sc5Si6", "space_group": "Cmmm", "share_of_atoms": 0.344, "formation_energy_eV_per_atom": -0.761, "structure_is_from": "Alexandria"}], "energy_above_that_mixture_meV_per_atom": -72}, "measured": ["Measured on ScSi (Cmcm): band gap 0 eV (metallic, no gap).", "Measured on ScSi (Cmcm): density 3.363 g/cm³ (X-ray).", "Measured on ScSi (CrB type, Cmcm): density 3.36 g/cm³."], "notes_on_the_results": {"notes": ["The crystal lies 6 meV per atom above another structure of this formula, one from the Materials Project in space group Cmcm. That structure has a formation energy of −0.870 eV per atom and 18.1 Å³ per atom, and is listed with 4 atoms in its primitive cell. On its own mesh of k-points, that structure's gap is zero in r²SCAN. The Materials Project or the COD lists a sample in that space group.", "No lower state came from starting with parallel spins."]}, "run_times": {"relaxation_and_ground_state": ["The learned potential PET-MAD, first guess at the structure, which DFT may not use (8 atoms): 9 s on 4 vCPUs (Intel Xeon).", "r²SCAN single point, 5 runs (8 atoms): from 9 s (105 k-points, spin-polarised) to 13 s (240 k-points, spin-polarised, light settings) on 4 vCPUs (AMD EPYC), summing to 54 s.", "r²SCAN relaxation (8 atoms, 280 k-points, 6 steps): 8 s on 16 vCPUs (AMD EPYC).", "r²SCAN single point with band energies (8 atoms, 320 k-points, bands at 275 k-points): 7 s on 16 vCPUs (AMD EPYC).", "Together these used 8.2 vCPU-minutes."]}}